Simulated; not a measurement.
{"formula": "CsTmZnSe3", "space_group": "Cmcm", "property": "point defect", "of": {"defect": "Ba on Cs's site"}, "method": {"name": "HSE06 supercell at one k-point, with the atoms held where r²SCAN+rVV10 left them after a search in PBEsol, and corrected for its size", "program": "VASP 6.6.1, with our DFT code for the band gap and the permittivities, and pydefect 0.10.1 for the correction"}, "notes": ["Charges from +1 to −1 were calculated, in a supercell of 48 atoms whose images lie 10.0 Å apart. There, at one mean-value k-point, away from Γ, VASP relaxed eleven defect structures with PBEsol, and then, with r²SCAN+rVV10, the best at each charge that the defect held. A relaxation stops, often at its first step in the second functional, once it is predicted to gain under 4 meV more in the first or 8 meV in the second, and that gain is counted. One that runs out of steps may have up to 50 meV left. The size correction (after Kumagai and Oba) uses a static permittivity of 6.7 to 12.2 by axis.", "This Ba has its usual valence at a charge of +1, so at −1 the last electrons may be trapped on the host's atoms beside it. Only the nearest neighbours are listed, so longer bonds may be left out.", "The remaining notes are on the crystal's structure and ground state.", "Tm is calculated as trivalent, with its 4f electrons held in the core, so their moment and levels are left out. Its PAW file is pslibrary's, regenerated with an added f projector that was set by agreement with VASP.", "Tm's empty 4f level may really lie below the conduction band, and narrow the gap.", "The gap in r²SCAN+rVV10 is usually too narrow, unless a real 4f level lies inside it."], "caution": "Some of these results are doubtful; see the notes after them.", "structure": {"cell": {"a": 4.08, "b": 15.806, "c": 10.761}, "sites": [["Cs", "4c", 0, 0.2583, 0.25], ["Tm", "4a", 0, 0, 0], ["Zn", "4c", 0, 0.5407, 0.25], ["Se", "4c", 0, 0.946, 0.25], ["Se", "8f", 0, 0.3822, 0.5556]], "relaxed_in": "r²SCAN+rVV10", "starting_structure": "a measured one from the Crystallography Open Database"}, "values": {"host_band_gap_eV": 3.07, "stable_charges": [1, -1], "transition_levels": [{"charges": "+1/-1", "above_valence_band_eV": 2.84, "below_conduction_band_eV": 0.23}]}, "ground_state": {"method": "r²SCAN+rVV10", "program": "our DFT code", "energy_above_hull_meV_per_atom": 0, "magnetic_order_without_4f_moments": "none"}, "notes_on_the_results": {"notes": ["VASP then ran HSE06 on two of the defect's structures and on the perfect cell, with the atoms held. Those are the states that were stable in r²SCAN or might become so, and the hybrid hasn't tested any other charge. The valence-band top is the perfect cell's highest level, moved by r²SCAN's step from its k-point to the true top, and the gap of 3.1 eV is HSE06's by our DFT code. The 4f electrons of Tm are held in the core, so any band edge, level or trapping that they would bring is left out.", "As the Fermi level rises through the gap, the defect's charge goes from +1 to −1. (+1/−1) lies 2.84 eV above the valence-band top and 0.23 eV below the conduction-band bottom. It takes more than one electron at once (negative U), and there the charge 0 lies 0.16 eV higher by a hydrogen-like estimate.", "Counting from the valence-band top, the study from r²SCAN+rVV10's energies, in the same gap, has (+1/−1) at 2.73 eV.", "At a charge of +1, it has 8 Se at 3.46 to 3.88 Å, 2 Zn at 3.87 to 3.94 Å and 2 Cs at 4.22 Å, where Cs had 8 Se at 3.60 to 3.83 Å, 2 Zn at 4.00 Å and 2 Cs at 4.08 Å. At a charge of −1, it has 5 Se at 3.12 to 3.40 Å, 2 Zn at 3.66 Å and 1 Cs at 4.16 Å, where Cs had 8 Se at 3.60 to 3.83 Å, 2 Zn at 4.00 Å and 2 Cs at 4.08 Å (of which 1 Cs is now 4.29 Å away and 3 Se are now 3.95 to 4.12 Å away), and lies 0.5 Å off the site, and one Se atom has moved 0.9 Å towards the defect's site.", "At a charge of −1 the extra electrons spread widely from each of the search's usual starting structures that settled in PBEsol, whose conduction band lies too low. So four distorted starting structures were relaxed again at a k-point where that band lies 0.46 eV higher. The lowest structure that kept those electrons localised was relaxed in r²SCAN+rVV10 at the usual k-point, and kept them there too.", "HSE06 often makes so wide a gap too narrow, by a few tenths of an eV or, in the widest, by over 2 eV, so levels may lie further from one edge or both than is given, and one just inside the true gap may be missed."], "on_the_method": {"known_error": "Twenty donors' levels were 0.13 eV from measured ones on average, but the eight deeper than 0.1 eV were 0.3 off and the worst 1.2."}}, "run_times": {"this_property": ["Our DFT code, r²SCAN single point, 2 runs (12 atoms): 14 s (48 k-points) and 20 s (120 k-points) on 4 vCPUs (Intel Xeon).", "Our DFT code, r²SCAN single point with band energies (12 atoms, 48 k-points, bands at 52 k-points): 13 s on 16 vCPUs (Intel Xeon).", "Our DFT code, r²SCAN single point with band energies, 2 runs (12 atoms): 13 s (48 k-points, bands at 8 k-points) and 27 s (81 k-points, bands at 4 k-points) on 4 vCPUs (Intel Xeon).", "Our DFT code, HSE06 single point with band energies (12 atoms, 48 k-points, bands at 1 k-point): 2.8 min on 16 vCPUs (Intel Xeon).", "Our DFT code, r²SCAN DFPT Γ-point phonons, permittivity and Born charges with their ground state (12 atoms, 81 k-points, 768-point k-mesh for the field's response in a reduced basis): 26 min on 16 vCPUs (Intel Xeon).", "pydefect, finite-size charge corrections, 13 runs: 2 to 3 s each on 4 vCPUs, summing to 32 s.", "Its runs, timed or not, include those on the perfect crystal, and the semilocal search for the defect's structures."]}}